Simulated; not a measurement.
{"formula": "SrHfO3", "space_group": "I4/mcm", "property": "point defect", "of": {"defect": "F on O's site", "site": ["O", "8h", 0.1958, 0.6958, 0]}, "method": {"name": "r²SCAN supercell at one k-point, searched from several starting structures in PBEsol, relaxed in VASP, given its energies by single points in our DFT code, corrected for its size, and set against HSE06's band edges", "program": "VASP 6.6.1 for the supercells' structures, with our DFT code for their energies, our DFT code for the band edges and the permittivity, and pydefect 0.10.1 for the correction", "known_error": "Twenty donors' levels were 0.15 eV from measured ones on average, but the seven deeper than 0.1 eV were 0.4 off and the worst 1.4; formation energies were 0.5 eV off for Schottky and Frenkel pairs, nearly all in halides, and a like calculation of neutral oxygen vacancies was 0.8 eV off. All those tests but the oxygen vacancies' had VASP's energies for the supercells, and not our DFT code's. The cells weren't relaxed again in our DFT code, which would usually change the energies only slightly."}, "notes": ["Charges from +1 to −1 were calculated, in a supercell of 60 atoms whose images lie 10.0 Å apart. There, at one mean-value k-point, away from Γ, VASP relaxed eleven defect structures with PBEsol, and then, with r²SCAN, the best at each charge that the defect held. A relaxation stops, often at its first step in the second functional, once it is predicted to gain under 4 meV more in the first or 8 meV in the second, and that gain is counted. One that runs out of steps may have up to 50 meV left. The size correction (after Kumagai and Oba) uses a static permittivity of 26 to 38 by axis. Of two sites it is on the one that is lowest at a charge of +1, by 0.13 eV in PBEsol. Its other charges were started only there, and on another site its levels may differ.", "The remaining notes are on the crystal's structure and ground state.", "A real form can lie above another if it is made at high pressure or temperature. DFT can also misrank two forms, as r²SCAN puts rutile above anatase, and hcp Co above bcc.", "The gap in r²SCAN is typically 20 to 30% too narrow, by our tests.", "With spin–orbit coupling a gap in r²SCAN is usually too narrow, so it needn't be nearer the real one than the gap without."], "caution": "Some of these results are doubtful; see the notes after them.", "values": {"host_band_gap_eV": 5.72, "stable_charges": [1, -1], "further_charges_may_be_stable": true, "transition_levels": [{"charges": "+1/-1", "above_valence_band_eV": 5.69, "below_conduction_band_eV": 0.03}], "formation_energy_with_fermi_level_at_valence_band_top_eV": {"+1": -3.93, "-1": 7.46}, "formation_energy_with_fermi_level_in_mid_gap_eV": -1.06, "growth_for_these_energies": {"favours_the_defect": "most", "chemical_potentials_from_elements_at_0_K_eV": {"F": -5.79, "O": -5.67}, "in_equilibrium_with": ["solid SrF₂ from the Materials Project", "solid HfO₂ from the Materials Project", "solid Hf₆O (structure by analogy)"]}}, "structure": {"cell": {"a": 5.742, "c": 8.295}, "sites": [["Sr", "4b", 0, 0.5, 0.25], ["Hf", "4c", 0, 0, 0], ["O", "4a", 0, 0, 0.25], ["O", "8h", 0.1958, 0.6958, 0]], "relaxed_in": "r²SCAN", "starting_structure": "a calculated one from the Materials Project"}, "ground_state": {"method": "r²SCAN", "program": "our DFT code", "energy_above_hull_meV_per_atom": 7, "magnetic_order": "none"}, "notes_on_the_results": {"notes": ["The perfect crystal gains by a distortion that a defect or a carrier set off in another calculation, so it is probably unstable at 0 K, and these numbers are for the undistorted form.", "Aligned by the mean electrostatic potential, HSE06's valence-band top lies 0.71 eV below r²SCAN's, and its conduction-band bottom 0.36 eV above r²SCAN's, whose gap is 4.66 eV with the supercell's settings. These values leave out spin–orbit coupling, which narrows the ground state's gap by 0.12 eV. Unless it is said below, a deep level stays put while those edges move, so its depth changes by that edge's shift.", "The formation energies and levels are from single points in our DFT code with r²SCAN, at the same k-point, on the structures that VASP relaxed: the perfect cell's and the defect's at charges of +1, 0 and −1. The elements' energies are our DFT code's too, as the chemical potentials are. The structures, the spins and the orbitals that decide which states count are VASP's. So are r²SCAN's own gap and band edges above.", "The level (+1/−1) takes more than one electron at once, but there the charge 0 lies 0.02 eV higher by a hydrogen-like estimate, so near that a negative U isn't shown.", "At a charge of +1, it has 2 Hf at 2.21 Å and 2 Sr at 2.58 to 2.87 Å, where O had 2 Hf at 2.08 Å and 2 Sr at 2.61 Å. At a charge of −1, it has 2 Hf at 2.25 Å, 2 Sr at 2.39 to 2.47 Å and 2 O at 2.50 Å, where O had 2 Hf at 2.08 Å and 2 Sr at 2.61 Å (of which 1 Sr is now 3.82 Å away), and lies 1.2 Å off the site.", "F₂ and O₂ are taken as no richer than at 1000 K and 1 bar, and all else is at 0 K. With the Fermi level less than 3.93 eV above the valence-band top its energy is below zero, so it would form until it had pushed the Fermi level back.", "The level (+1/−1) lies inside r²SCAN's own conduction band, and would leave the gap if it moved with that edge to HSE06's. The level (+1/−1) lies so near the conduction-band bottom that the charge −1 may not be stable. Only the nearest neighbours are listed, so longer bonds may be left out. HSE06 often makes so wide a gap too narrow, by a few tenths of an eV or, in the widest, by over 2 eV, so levels may lie further from one edge or both than is given, and one just inside the true gap may be missed. The edges' error also passes into the formation energies of charged states, and of those with a shallow or localised carrier.", "The remaining notes are on the crystal's structure and ground state.", "The crystal lies 7 meV per atom above another structure of this formula, one from the Materials Project in space group Pnma."]}, "run_times": {"this_property": ["Our DFT code, HSE06 single point with band energies (10 atoms, 75 k-points, bands at 2 k-points): 29 s on 16 vCPUs (AMD EPYC).", "Our DFT code, r²SCAN single point with band energies (10 atoms, 5×5×5 k-mesh, bands at 4 k-points): 9 s on 4 vCPUs (AMD EPYC).", "Our DFT code, r²SCAN DFPT Γ-point phonons, permittivity and Born charges with their ground state (10 atoms, 75 k-points, further k-points of its own for the field's response): 50 s on 4 vCPUs (Intel Xeon 6975P-C).", "pydefect, finite-size charge corrections, 11 runs: 2 s each on 4 vCPUs (AMD EPYC), summing to 22 s.", "Our DFT code, r²SCAN single point, 4 runs (60 atoms, 1 k-point): from 19 s to 3.7 min (spin-polarised) on 4 vCPUs (Intel Xeon), summing to 4.8 min.", "Its runs, timed or not, include those on the perfect crystal, and any on an element, but not those behind its hull of competing phases."]}}